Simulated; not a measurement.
{"formula": "Ca3EuSb2O", "space_group": "I4mm", "property": "relaxed structure and formation energy", "method": {"name": "r²SCAN+rVV10", "program": "dft"}, "notes": ["A learned potential took the relaxation's first steps, and DFT finished it. No distortion of lower symmetry was looked for, except any that an order of spins or orbitals brings, so the crystal may be unstable against one.", "The hull is built from a list of measured and predicted phases of these elements, in the same method. Most of those were relaxed by a learned potential and then loosely by DFT, which in a few left the potential's cell as it was.", "A label such as Ca1 counts that element's sites, in the structure's order.", "Our list of phases has no other structure of this formula, so none was compared.", "r²SCAN can make the volume of a compound of divalent Eu 5% too small."], "caution": "Some of these results are doubtful; see the notes after them.", "structure": {"cell": {"a": 4.693, "c": 16.44}, "sites": [["Ca", "2a", 0, 0, 0], ["Ca", "4b", 0, 0.5, 0.1606], ["Eu", "2a", 0, 0, 0.3299], ["Sb", "2a", 0, 0, 0.525], ["Sb", "2a", 0, 0, 0.8], ["O", "2a", 0, 0, 0.1546]], "relaxed_in": "r²SCAN+rVV10", "before_relaxation": {"source": "a guess, made by putting other elements into another crystal's structure, and relaxing or resizing it with learned potentials", "space_group": "I4mm", "cell": {"a": 4.726, "c": 16.651}, "sites": [["Ca", "2a", 0, 0, 0], ["Ca", "4b", 0, 0.5, 0.159], ["Eu", "2a", 0, 0, 0.329], ["Sb", "2a", 0, 0, 0.5235], ["Sb", "2a", 0, 0, 0.7979], ["O", "2a", 0, 0, 0.1529]]}}, "values": {"formation_energy_eV_per_atom": -1.886, "energy_above_hull_meV_per_atom": 2, "cohesive_energy_eV_per_atom": 4.38, "band_gap_eV": 0.0, "states_at_fermi_level_per_eV_per_atom": 0.04, "unenhanced_sommerfeld_coefficient_mJ_per_K2_per_mol_of_atoms": 0.09, "density_g_per_cm3": 4.88, "volume_Å3_per_atom": 25.86, "magnetic_order": "ferromagnetic", "kind_of_order_is_decided_in_this_method": false, "net_moment_μB_per_formula_unit": 7.0, "formation_energy_with_spin_orbit_eV_per_atom": -1.886, "band_gap_with_spin_orbit_eV": 0.0, "states_at_fermi_level_with_spin_orbit_per_eV_per_atom": null, "dimensions_of_bonding": 3, "is_polar": true, "nearest_neighbours_Å": {"Ca–O": 2.35, "Eu–O": 2.88, "Eu–Sb": 3.21, "Ca–Sb": 3.24}, "neighbours": {"Ca1": "1 O at 2.54 Å and 5 Sb (1 at 3.29 and 4 at 3.34 Å)", "Ca2": "2 O at 2.35 Å (175° apart) and 4 Sb (2 at 3.24 and 2 at 3.28 Å)", "Eu": "1 O at 2.88 Å and 5 Sb (1 at 3.21 and 4 at 3.35 Å)", "Sb1": "1 Eu at 3.21 Å and 8 Ca (4 at 3.24 and 4 at 3.34 Å)", "Sb2": "5 Ca (4 at 3.28 and 1 at 3.29 Å) and 4 Eu at 3.35 Å", "O": "5 Ca (4 at 2.35 and 1 at 2.54 Å) and 1 Eu at 2.88 Å [OCa₅Eu octahedron]"}, "shortest_distances_of_other_pairs_Å": {"Ca–Ca": 3.32, "Ca–Eu": 3.64}, "lowest_mixture_of_other_formulas": [{"formula": "Ca4Sb2O", "space_group": "I4/mmm", "share_of_atoms": 0.5, "formation_energy_eV_per_atom": -1.881, "structure_is_from": "the Materials Project"}, {"formula": "Ca2Eu2Sb2O", "space_group": "I4/mmm", "share_of_atoms": 0.5, "formation_energy_eV_per_atom": -1.896, "structure_is_from": "OQMD"}], "energy_above_that_mixture_meV_per_atom": 2}, "notes_on_the_results": {"notes": ["The values with spin–orbit coupling rest on a further run, with no atom moved and the spins started along c. All the others leave it out. The states vary steeply with energy near the Fermi level, so their average can be far from the density at that level itself.", "The states at the Fermi level are averaged over about 0.1 eV. Its bands overlap so little that this average may be what gives it most of them, so they and the Sommerfeld coefficient are only rough.", "Another state ties with parallel spins, which are shown by convention.", "The formation energy is relative to fcc Ca, distorted bcc Eu (antiferromagnetic in r²SCAN+rVV10), rhombohedral Sb and O₂ molecules.", "The relaxed crystal is itself among the listed phases, one built by analogy with a form of Ca₃EuBi₂O.", "The magnetic order is undecided, since the lowest states are too close to rank with confidence.", "Any gap is under 0.05 eV, as the valence and conduction bands touch or nearly do. r²SCAN puts europium's filled 4f states too high, which often closes a gap, and then makes its magnetic order unreliable. In that functional the crystal's electrons nearly fill whole bands, so the real one may well be a semiconductor.", "With spin–orbit coupling any gap is at most 0.05 eV.", "r²SCAN+rVV10 can choose the wrong magnetic order in a metal."], "on_the_method": {"known_error": "On compounds with a large volume per atom in our tests, it missed measured formation enthalpies by 0.06 eV per atom and volumes by 1.7% on average. Its competing phases and elements may have used any of our builds. Put on one zero, their energies agreed within 0.13 meV per atom in nine of ten, but about one magnetic run in fifty ended in another state."}}, "run_times": {"relaxation_and_ground_state": ["The learned potential PET-OMat, first guess at the structure, which DFT may not use (7 atoms): 5 s on 4 vCPUs (AMD EPYC).", "r²SCAN+rVV10 single point, 4 runs (7 atoms, spin-polarised): from 21 s (243 k-points, light settings) to 34 s (75 k-points) on 4 vCPUs (Intel Xeon), summing to 1.8 min.", "r²SCAN+rVV10 single point, 6 runs (spin-polarised): from 12 s (14 atoms, 128 k-points, light settings) to 65 s (14 atoms, 288 k-points) on 16 vCPUs (Intel Xeon), summing to 2.7 min.", "r²SCAN+rVV10 relaxation (7 atoms, 243 k-points, spin-polarised, 5 steps): 19 s on 16 vCPUs (Intel Xeon).", "r²SCAN+rVV10 single point with band energies, 4 runs (7 atoms, 576 k-points, spin-polarised): from 16 s (bands at 16 k-points) to 28 s (bands at 388 k-points) on 16 vCPUs (Intel Xeon), summing to 88 s.", "r²SCAN+rVV10 single point with density of states (7 atoms, 147 k-points, 1,176-point k-mesh for the density of states, spin-polarised): 32 s on 16 vCPUs (Intel Xeon).", "r²SCAN+rVV10+SOC single point with density of states (7 atoms, 147 k-points, 1,176-point k-mesh for the density of states): 3.1 min on 16 vCPUs (Intel Xeon).", "r²SCAN+rVV10+SOC single point with band energies (7 atoms, 147 k-points, bands at 14 k-points): 31 s on 16 vCPUs (Intel Xeon).", "Together these used 2.4 vCPU-hours."]}}